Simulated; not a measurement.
{"formula": "Ca2Pd4BiSb3", "space_group": "P-4m2", "property": "band gap", "method": {"name": "HSE06, without phonons or spin–orbit coupling, but for the values that name the coupling", "program": "dft", "known_error": "In our tests HSE06 closed several narrow gaps, of up to 0.3 eV, and an optical one of 0.75 eV. A zero can also be false where the real crystal has a lower symmetry."}, "structure": {"cell": {"a": 4.585, "c": 11.007}, "sites": [["Ca", "2g", 0, 0.5, 0.2282], ["Pd", "1a", 0, 0, 0], ["Pd", "1b", 0.5, 0.5, 0], ["Pd", "2g", 0, 0.5, 0.6394], ["Bi", "1c", 0.5, 0.5, 0.5], ["Sb", "1d", 0, 0, 0.5], ["Sb", "2g", 0, 0.5, 0.8732]], "relaxed_in": "r²SCAN", "starting_structure": "a calculated one from the Alexandria database"}, "values": {"band_gap_eV": 0.0, "band_gap_with_spin_orbit_eV": 0.0}, "ground_state": {"method": "r²SCAN", "program": "dft", "energy_above_hull_meV_per_atom": 44, "band_gap_eV": 0.0, "band_gap_with_spin_orbit_eV": 0.0, "magnetic_order": "none"}, "notes_on_the_results": {"notes": ["When HSE06 is made self-consistent with spin–orbit coupling, there is still no gap."]}, "run_times": {"this_property": ["HSE06 single point with band energies (10 atoms, 72 k-points, bands at 3 k-points): 38 s on 16 vCPUs (AMD EPYC).", "r²SCAN+SOC single point with band energies (10 atoms, 147 k-points, with a search for the band edges over many further k-points): 52 s on 16 vCPUs (AMD EPYC).", "HSE06+SOC single point with band energies (10 atoms, 72 k-points, bands at 1 k-point): 2.0 min on 32 vCPUs (AMD EPYC).", "Together these used 87 vCPU-minutes."]}}